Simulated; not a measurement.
{"formula": "HoPO4", "space_group": "I4_1/amd", "property": "the elastic constants, and the bulk, shear and Young's moduli", "method": {"name": "small strains, starting from the crystal as relaxed in r²SCAN", "program": "our DFT code", "run_in": "r²SCAN", "as_run": ["Our DFT code strained the relaxed crystal, in r²SCAN."], "in_general": "The cell is strained slightly along each independent direction, its atoms are relaxed, and the elastic constants are read from the stresses, in the ground state's own method and magnetic order. The moduli are Hill's means for a dense polycrystal at 0 K. They say how a perfect crystal gives at first, and nothing of when it yields or breaks. Our DFT code, VASP or ABINIT gives the forces and stresses, and our own scripts fit the constants to them. Outside our DFT code they also relax the atoms, and they correct VASP's stress for its cutoff.", "caveats": ["Our PAW files hold the 4f electrons of Ho in the core, as those of a trivalent ion, so its 4f moments and levels are left out unless a method treats that shell by name."]}, "notes": ["Our DFT code strained the relaxed crystal, in r²SCAN."], "caution": "Some of these results are doubtful; see the notes after them.", "values": {"bulk_modulus_in_GPa": 159, "shear_modulus_in_GPa": 71, "Young's_modulus_in_GPa": 184}, "structure": {"origin_choice": 2, "cell": {"a": 6.862, "c": 5.993}, "sites": [["Ho", "4a", 0, 0.75, 0.125], ["P", "4b", 0, 0.25, 0.375], ["O", "16h", 0, 0.0746, 0.2146]], "relaxed_in": "r²SCAN", "starting_structure": "a measured one from the Crystallography Open Database"}, "notes_on_the_results": {"notes": ["Elastic constants in GPa (atoms relaxed under strains of about 1%, x along a and y in the plane of a and b): C₁₁ = 299, C₁₂ = 32.7, C₁₃ = 104, C₃₃ = 393, C₄₄ = 81.4, C₆₆ = 19.9.", "A polycrystal, by Hill's mean: bulk modulus 159 GPa, shear modulus 70.5 GPa, Young's modulus 184 GPa, Poisson's ratio 0.31. The crystal is so anisotropic that the mean is only a rough guide, since Reuss's and Voigt's bounds put the shear modulus between 54.7 and 86.4 GPa."]}, "run_times": {"this_calculation": ["Our DFT code, r²SCAN relaxation in a fixed cell for the elastic constants, 2 runs (12 atoms, 5×5×5 k-mesh, 5 steps): 9 s each on 16 vCPUs.", "Our DFT code, r²SCAN relaxation in a fixed cell for the elastic constants, 2 runs (12 atoms, 5×5×5 k-mesh, 4 steps): 33 to 41 s each on 4 vCPUs (Intel Xeon).", "Together these used 9.7 vCPU-minutes."]}}